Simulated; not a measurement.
{"formula": "Sr2AgAu4Ga3", "space_group": "P-4m2", "property": "electric field gradients and quadrupole couplings", "method": {"name": "r²SCAN", "program": "dft", "known_error": "These runs use's own PAW data, which differ from the ground state's."}, "notes": ["The gradients are for atoms at rest. Vzz is the tensor's principal value of largest size. A coupling is the size of eQVzz/h, for the isotope's tabulated quadrupole moment Q (Stone, IAEA, INDC(NDS)-0833, 2021). A site's number counts its element's sites in the structure's order.", "Spin–orbit coupling is left out, which can move the gradients at and beside Au. In our tests it moved some heavy elements' by next to nothing, and Bi's in Bi₂Se₃ by over half."], "caution": "Some of these results are doubtful; see the notes after them.", "values": {"sites": {"Sr": {"Vzz_1e21_V_per_m2": 1.24, "asymmetry": 0.84, "isotope": "87Sr", "quadrupole_coupling_size_MHz": 9.15, "highest_NQR_line_MHz": 1.43}, "Ag": {"Vzz_1e21_V_per_m2": 3.28, "asymmetry": 0.0}, "Au1": {"Vzz_1e21_V_per_m2": 7.09, "asymmetry": 0.0, "Vzz_axis": "along c", "isotope": "197Au", "quadrupole_coupling_size_MHz": 93.7, "highest_NQR_line_MHz": 46.9}, "Au2": {"Vzz_1e21_V_per_m2": 4.73, "asymmetry": 0.0, "Vzz_axis": "along c", "isotope": "197Au", "quadrupole_coupling_size_MHz": 62.5, "highest_NQR_line_MHz": 31.3}, "Au3": {"Vzz_1e21_V_per_m2": 11.6, "asymmetry": 0.76, "Vzz_axis": "at right angles to c", "isotope": "197Au", "quadrupole_coupling_size_MHz": 153, "highest_NQR_line_MHz": 83.7}, "Ga1": {"Vzz_1e21_V_per_m2": -3.66, "asymmetry": 0.0, "isotope": "69Ga", "quadrupole_coupling_size_MHz": 15.1, "highest_NQR_line_MHz": 7.57}, "Ga2": {"Vzz_1e21_V_per_m2": -1.16, "asymmetry": 0.13, "isotope": "69Ga", "quadrupole_coupling_size_MHz": 4.82, "highest_NQR_line_MHz": 2.42}}}, "structure": {"cell": {"a": 4.504, "c": 10.763}, "sites": [["Sr", "2g", 0, 0.5, 0.2513], ["Ag", "1a", 0, 0, 0], ["Au", "1c", 0.5, 0.5, 0.5], ["Au", "1d", 0, 0, 0.5], ["Au", "2g", 0, 0.5, 0.8576], ["Ga", "1b", 0.5, 0.5, 0], ["Ga", "2g", 0, 0.5, 0.6216]], "relaxed_in": "r²SCAN", "starting_structure": "a calculated one from the Alexandria database"}, "ground_state": {"method": "r²SCAN", "program": "dft", "energy_above_hull_meV_per_atom": 23, "magnetic_order": "none"}, "notes_on_the_results": {"notes": ["By Löwdin's projections in the DFT code, Au1's d orbitals hold 9.61 electrons, and dxy + dx²−y² − (dxz + dyz)/2 − dz² is 0.00, with z along the axis of Vzz; Au2's d orbitals hold 9.61 electrons, and dxy + dx²−y² − (dxz + dyz)/2 − dz² is 0.00, with z along the axis of Vzz; Au3's d orbitals hold 9.64 electrons, and dxy + dx²−y² − (dxz + dyz)/2 − dz² is −0.05, with z along the axis of Vzz. These counts move charge from anions to cations, so they compare only between sites with like neighbours, and to about 0.03 electron. A positive imbalance makes Vzz more positive, but uneven p orbitals, which aren't counted, often outweigh it.", "The gradient at Au1, Au2 and Au3 is less sure than the known error says. Those of linear gold(I) were 11 to 38% too small, and those of square-planar gold(III) up to 1.9 mm/s off, most of all where the measured one is near zero.", "At Sr, Ag, Ga1 and Ga2, a coarser mesh of k-points may change the gradient by up to a quarter, or by 0.04 × 10²¹ V/m² where it is small.", "Where the asymmetry is near 1, Vzz's sign and axis say little."]}, "run_times": {"this_property": ["r²SCAN single point with electric field gradients (10 atoms, 1,800 k-points): 3.4 min on 4 vCPUs (Intel Xeon).", "r²SCAN single point with electric field gradients on a coarser k-mesh as a check (10 atoms, 800 k-points): 80 s on 4 vCPUs (Intel Xeon).", "r²SCAN single point (10 atoms, 384 k-points): 62 s on 4 vCPUs (Intel Xeon).", "Together these used 23 vCPU-minutes."]}}